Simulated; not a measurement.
{"formula": "PbSe", "space_group": "Pm-3m", "property": "surface energy and work function", "of": {"face": "(2 1 1)", "termination": "PbSe, with PbSe at 1.53 Å beneath it as cut"}, "method": {"name": "r²SCAN+rVV10 on a slab", "program": "dft", "known_error": "In our r²SCAN tests, work functions were 0.2 eV too low on average and up to 0.7 (37 faces of 16 crystals), and five elements' mean surface energies within 21% of measurement; compounds' are untested."}, "notes": ["The surface stress is rough: in our test on one face of a metal, it went from 0.8 to 1.9 N/m with the mesh and the thickness.", "The cut breaks 23.4 Pb–Se (3.24 Å) bonds per nm², besides 11.7 Pb–Pb (3.74 Å) contacts, for the two new faces together.", "The slab is bare and stoichiometric. A learned potential (PET-OMat) chose its cut and starting positions, from which r²SCAN+rVV10 relaxed it, with its middle held. A reconstruction may have been missed, and no other thickness was tried.", "The values leave out spin–orbit coupling."], "caution": "Some of these results are doubtful; see the notes after them.", "structure": {"cell": {"a": 3.739}, "sites": [["Pb", "1a", 0, 0, 0], ["Se", "1b", 0.5, 0.5, 0.5]], "relaxed_in": "r²SCAN+rVV10", "starting_structure": "a calculated one from the Materials Project", "slab": {"atoms": 20, "thickness_A": 15.3, "surface_cell": {"a": 5.29, "b": 6.48, "gamma": 90.0}}}, "values": {"surface_energy_J_per_m2": null, "work_function_eV": 5.1, "tensile_surface_stress_averaged_over_directions_N_per_m": 0.0, "outer_atoms_move_out_from_slab_middle_A": {"Pb": -0.24, "Se": 0.18}}, "ground_state": {"method": "r²SCAN+rVV10", "program": "dft", "energy_above_hull_meV_per_atom": 238, "magnetic_order": "none"}, "notes_on_the_results": {"notes": ["Relaxed in a learned potential, the crystal would itself distort in this face's cell. That may have lowered the surface energy by up to 0.13 J/m², so it isn't given as a value. The slab's free planes may have distorted too, so its other values are less sure.", "The atoms of so soft a crystal can stay where the learned potential left them, with forces under the limit, so the outer atoms' moves are unsure.", "The remaining notes are on the crystal's structure and ground state.", "The crystal lies 238 meV per atom above another structure of this formula, a measured one (COD 9011360) in space group Fm-3m.", "Spin–orbit coupling takes the ground state's density of states at the Fermi level from 0.31 to 0.41 per eV per atom."]}, "run_times": {"this_property": ["The learned potential PET-OMat, first guess at the structure, which DFT may not use (2 atoms): 11 s on 4 vCPUs (AMD EPYC).", "The learned potential PET-OMat, screening and relaxations of candidate slabs, 3 runs (at most 112 atoms): from 26 s (1 face) to 1.9 min (7 faces) on 16 vCPUs (AMD EPYC), summing to 3.0 min.", "r²SCAN+rVV10 relaxation in a fixed cell, 4 runs (cell with vacuum): from 14 s (16 atoms, 49 k-points, 4 steps) to 34 s (20 atoms, 42 k-points, 6 steps) on 16 vCPUs (AMD EPYC), summing to 82 s.", "r²SCAN+rVV10 single point, 4 runs (cell with vacuum): from 13 s (16 atoms, 121 k-points) to 21 s (20 atoms, 99 k-points) on 16 vCPUs (AMD EPYC), summing to 62 s.", "r²SCAN+rVV10 single point, 3 runs: from 17 s (4 atoms, 2,178 k-points) to 49 s (2 atoms, 4,257 k-points) on 4 vCPUs (AMD EPYC), summing to 97 s.", "r²SCAN+rVV10 single point with band energies (20 atoms, 99 k-points, bands at 22 k-points, cell with vacuum): 44 s on 16 vCPUs (AMD EPYC).", "Together these used 1.8 vCPU-hours.", "These runs were for 4 cuts of its faces together."]}}